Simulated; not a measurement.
{"material": "amorphous Si₂₈Se₇₂", "family": "infrared chalcogenide glasses", "design": {"base": "Se", "second": "Si", "second_percent": 28, "third": null, "third_percent": 0, "fourth": null, "fourth_percent": 0}, "nominal_atomic_percent": {"Se": 72.0, "Si": 28.0}, "method": "One cell of this glass, which learned potentials quenched from the melt and DFT then relaxed. One cell's values scatter about the glass's. The melts were cooled under a load, which was chosen to bring six trial glasses near their measured densities. So fast a quench leaves more disorder than a real glass has, and the composition may really crystallise or unmix. VASP then calculated the cells in r²SCAN+rVV10 at one k-point, without spin. A cell counts as relaxed if no force is over 0.15 eV/Å. A learned potential proposes how the ions follow a strain or a field, and directions in which it slides are pinned. That can leave one cell's modulus a fifth too high. The moduli are Voigt's averages, an upper bound. Neighbours are counted within 0.4 Å of the sum of their covalent radii but not across four-membered rings, and their means are over the atoms. The mean bond length averages each kind of bond's median. The formation energy is from the elements' crystals and molecules, whose runs had their own cutoff and k-meshes, with no correction. The electrons' responses are plain r²SCAN's. The spectrum is of independent electrons on a finer mesh, with the empty bands raised by HSE06's shift. Tauc's line is fitted where α is 100,000 to 400,000 per cm. The index is at 1550 nm, from that spectrum alone. The index leaves out the defects' absorption, below the Tauc gap or under 0.25 eV in r²SCAN. A nearly gapless cell's index can be a fifth from the others'.", "check_against_measurements": {"summary": "Against measurements on chalcogenide films and glasses, this method's mean error, and its root-mean-square error in a change, were: density 3% low and 4% (32 cases, and 1 with no value); Young's modulus 14% low and 20% (32 cases); index 7% high and 11% (18 cases); dielectric constant κ 4% high and 24% (8 cases, and 2 with no value); Tauc gap 22% low and 29% (27 cases). Over amorphous materials of all sorts, they were 1% high and 2% for 50 bond lengths, and 1% high and 13% for 53 coordination numbers. Between like materials the Tauc gap did no better than predicting no change. There were too few cases to judge dielectric constant κ. No formation energy or thermal conductivity was compared.", "properties": {"density": {"bar": "met", "least_change_taken_as_resolved": "10%"}, "Young's modulus": {"bar": "missed, with an error in a change of 20%, against a bar of 13% and 44% for predicting no change", "least_change_taken_as_resolved": "22%"}, "refractive index": {"bar": "missed, with an error in a change of 11%, against a bar of 3.5% and 22% for predicting no change", "least_change_taken_as_resolved": "13%"}, "mean bond length": {"bar": "missed, with an error in a change of 2.7% among films, against a bar of 2% and 22% for predicting no change", "least_change_taken_as_resolved": "4%"}, "mean coordination number": {"bar": "missed, with an error in a change of 13% (15% among films), against a bar of 10% and 69% for predicting no change", "least_change_taken_as_resolved": "17%"}}, "failed": {"Tauc gap, between like materials": "an error in a change of 29%, against a bar of 9% and 24% for predicting no change"}}, "atoms_in_the_cell": {"Se": 72, "Si": 28}, "density_g_per_cm3": 3.64, "youngs_modulus_gpa": 15.841, "mean_coordination": 2.58, "mean_bond_length_angstrom": 2.303, "formation_energy_ev_per_atom": -0.332, "bulk_modulus_gpa": 13.205, "shear_modulus_gpa": 6.092, "failures": [], "structure_from_the_learned_potential": {"cubic_cell_side_angstrom": 14.282, "positions_angstrom": {"Se": [[9.739, 12.507, 1.9], [8.009, 1.452, 4.999], [3.959, 8.278, 11.597], [1.571, 10.358, 4.959], [1.813, 4.487, 11.079], [13.022, 6.812, 0.743], [5.492, 4.389, 10.987], [14.157, 9.269, 10.004], [1.369, 13.516, 2.136], [12.734, 12.851, 13.807], [9.879, 12.701, 5.418], [12.331, 4.111, 3.413], [12.557, 7.623, 4.936], [7.715, 8.902, 10.98], [3.411, 4.4, 7.651], [8.615, 5.022, 12.662], [1.828, 12.683, 12.977], [5.166, 7.529, 4.175], [2.137, 11.611, 8.413], [5.349, 3.983, 4.592], [0.712, 13.873, 5.802], [3.865, 1.333, 9.489], [5.318, 8.348, 0.635], [9.554, 6.214, 1.682], [5.331, 10.503, 8.818], [7.93, 12.953, 9.218], [10.607, 0.38, 11.497], [3.71, 5.638, 13.873], [6.535, 12.576, 3.293], [5.069, 1.102, 2.25], [8.756, 0.841, 1.525], [9.402, 9.514, 3.517], [1.282, 6.246, 3.495], [10.845, 11.091, 10.203], [7.335, 6.804, 4.949], [9.769, 8.676, 7.215], [4.039, 4.57, 1.655], [3.866, 10.909, 5.353], [10.634, 9.49, 0.047], [6.002, 6.902, 8.598], [10.129, 3.438, 9.598], [12.925, 11.404, 3.63], [4.395, 0.886, 5.974], [5.151, 10.282, 13.519], [2.447, 6.709, 10.343], [8.268, 9.118, 0.372], [7.102, 1.338, 11.742], [8.321, 12.261, 12.908], [7.123, 10.603, 5.892], [14.11, 1.639, 12.235], [7.69, 3.144, 1.24], [9.975, 5.068, 6.157], [10.48, 6.416, 12.253], [11.12, 0.134, 8.038], [4.893, 12.92, 11.512], [12.33, 0.579, 3.414], [0.185, 4.573, 6.383], [6.91, 3.049, 8.004], [0.445, 10.024, 1.108], [3.611, 1.873, 13.194], [11.402, 3.248, 0.065], [13.691, 8.401, 12.138], [13.675, 2.237, 9.965], [12.178, 6.389, 8.589], [2.61, 7.983, 7.166], [5.281, 9.366, 2.841], [1.274, 8.956, 13.497], [0.592, 3.722, 0.625], [1.917, 2.482, 3.811], [13.948, 13.226, 9.961], [12.854, 2.969, 7.019], [12.939, 11.001, 7.232]], "Si": [[8.364, 8.804, 5.409], [11.148, 6.976, 6.634], [11.164, 12.917, 3.563], [7.128, 0.476, 3.09], [14.042, 13.391, 3.753], [7.128, 13.382, 11.308], [6.166, 2.334, 5.969], [7.388, 10.188, 12.87], [1.884, 4.296, 2.408], [4.144, 2.121, 4.067], [14.171, 13.616, 12.203], [0.459, 12.24, 0.463], [4.871, 0.933, 11.515], [11.464, 1.597, 9.77], [9.385, 4.329, 0.406], [13.606, 5.615, 4.525], [3.791, 6.481, 8.397], [11.279, 4.417, 7.916], [10.86, 7.221, 0.104], [5.666, 8.628, 10.047], [8.438, 11.53, 4.083], [4.892, 3.306, 9.054], [10.15, 13.234, 9.741], [3.679, 3.962, 12.314], [12.837, 4.578, 1.236], [3.551, 10.097, 7.466], [13.013, 11.194, 9.536], [0.738, 11.73, 6.613]]}}, "structure_relaxed_by_dft": {"cubic_cell_side_angstrom": 14.347, "positions_angstrom": {"Se": [[9.875, 12.64, 1.694], [8.058, 1.492, 5.048], [4.064, 8.296, 11.746], [1.562, 10.385, 4.997], [1.798, 4.587, 11.183], [13.128, 6.781, 0.689], [5.518, 4.429, 11.032], [14.143, 9.286, 10.007], [1.308, 13.586, 2.098], [12.745, 13.007, 13.824], [9.944, 12.852, 5.397], [12.403, 4.103, 3.409], [12.723, 7.606, 4.973], [7.8, 9.05, 10.918], [3.407, 4.483, 7.708], [8.672, 5.05, 12.761], [1.789, 12.741, 13.025], [5.293, 7.504, 4.162], [2.105, 11.709, 8.425], [5.339, 3.989, 4.614], [0.725, 13.939, 5.766], [3.902, 1.379, 9.518], [5.414, 8.308, 0.648], [9.635, 6.257, 1.713], [5.223, 10.592, 8.953], [7.941, 12.999, 9.295], [10.639, 0.4, 11.544], [3.787, 5.664, 13.958], [6.641, 12.608, 3.397], [5.147, 1.045, 2.305], [8.861, 0.749, 1.553], [9.344, 9.672, 3.567], [1.328, 6.18, 3.497], [10.877, 11.16, 10.211], [7.463, 6.824, 4.986], [9.947, 8.695, 7.238], [4.06, 4.514, 1.631], [3.856, 10.93, 5.387], [10.776, 9.532, 0.133], [6.008, 6.994, 8.654], [10.157, 3.462, 9.617], [12.94, 11.466, 3.603], [4.437, 0.903, 6.04], [5.257, 10.176, 13.531], [2.455, 6.765, 10.43], [8.413, 9.2, 0.338], [7.123, 1.373, 11.793], [8.295, 12.366, 13.004], [7.192, 10.563, 6.192], [14.15, 1.671, 12.231], [7.719, 3.152, 1.269], [10.059, 5.102, 6.168], [10.513, 6.47, 12.344], [11.104, 0.151, 8.073], [4.882, 13.035, 11.565], [12.35, 0.584, 3.45], [0.175, 4.484, 6.397], [6.921, 3.131, 8.028], [0.279, 10.086, 1.03], [3.611, 1.918, 13.236], [11.425, 3.268, 0.087], [13.747, 8.388, 12.148], [13.717, 2.252, 9.965], [12.311, 6.347, 8.611], [2.549, 8.039, 7.254], [5.245, 9.35, 2.843], [1.222, 9.056, 13.495], [0.589, 3.656, 0.627], [1.955, 2.406, 3.79], [13.966, 13.294, 9.99], [12.856, 2.924, 6.973], [12.979, 11.104, 7.25]], "Si": [[8.47, 8.824, 5.492], [11.295, 6.97, 6.653], [11.164, 12.98, 3.462], [7.231, 0.456, 3.147], [14.062, 13.453, 3.736], [7.129, 13.471, 11.371], [6.194, 2.372, 5.999], [7.52, 10.226, 12.873], [1.901, 4.232, 2.393], [4.184, 2.086, 4.093], [14.214, 13.699, 12.221], [0.379, 12.319, 0.426], [4.887, 0.983, 11.559], [11.489, 1.619, 9.803], [9.399, 4.346, 0.46], [13.712, 5.568, 4.532], [3.792, 6.563, 8.465], [11.34, 4.412, 7.933], [10.944, 7.236, 0.132], [5.694, 8.713, 10.12], [8.359, 11.544, 4.448], [4.903, 3.369, 9.085], [10.17, 13.313, 9.792], [3.698, 4.008, 12.361], [12.904, 4.565, 1.227], [3.496, 10.155, 7.517], [13.055, 11.25, 9.566], [0.718, 11.813, 6.611]]}}, "run_times": ["melt and quench on a learned NEP in LAMMPS, and an anneal on PET-MAD-S 1.6, 6 runs (100 atoms): 852 to 1,388 s each on 4 vCPUs (AMD EPYC).", "r²SCAN+rVV10 relaxation in VASP, 6 runs (100 atoms): 338 to 1,317 s each on 16 vCPUs (AMD EPYC, Intel Xeon).", "r²SCAN response to a field in VASP, 4 runs (100 atoms): 1,826 to 3,487 s each on 16 vCPUs (AMD EPYC).", "r²SCAN+rVV10 force constants in VASP, 4 runs (100 atoms): 568 to 678 s each on 16 vCPUs (AMD EPYC).", "r²SCAN+rVV10 elastic constants in VASP, 6 runs (100 atoms): 761 to 1,669 s each on 16 vCPUs (AMD EPYC).", "HSE06 levels in VASP, 4 runs (100 atoms): 177 to 653 s each on 16 vCPUs (AMD EPYC).", "r²SCAN optical spectrum in VASP, 4 runs (100 atoms): 422 to 841 s each on 16 vCPUs (AMD EPYC, Intel Xeon)."]}